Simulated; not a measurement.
{"formula": "Sc4Co2RuSn", "space_group": "R-3m", "property": "plasma frequency and Fermi velocity", "method": {"name": "r²SCAN", "program": "The DFT code and BoltzTraP2 26.3.1", "known_error": "In our tests on 28 metals, its plasma frequencies missed the measured ones by 13% in the median and were mostly too high, most of all in the magnets Fe and FeSn, at 1.7 and 2.6 times the measured."}, "notes": ["BoltzTraP2 interpolated the bands from 4743 irreducible k-points. The sums over the Fermi surface are at 300 K, without spin–orbit coupling. The plasma frequency is Drude's, unscreened. All electrons are taken to have one mean free path λ, which isn't calculated. Correlations that make electrons heavier are left out.", "These are the figures of the magnetic order that is given, and can change much with that order.", "The remaining notes are on the crystal's structure and ground state.", "r²SCAN puts the magnetic metals Cr, Fe and Co too low in energy beside many of their compounds, so one that has been made can seem unstable, most of all where that element is among its competing phases.", "r²SCAN can give a metal moments that are too large, or that the real one lacks, and can choose the wrong order."], "caution": "Some of these results are doubtful; see the notes after them.", "values": {"plasma_frequency_eV": 1.24, "rms_fermi_velocity_1e5_m_per_s": 2.19, "resistivity_times_mean_free_path_1e-16_ohm_m2": 74.2, "lowest_plasma_frequency_eV": 0.53, "highest_plasma_frequency_eV": 1.47, "resistivity_times_mean_free_path_along_best_axis_1e-16_ohm_m2": 53.3, "resistivity_times_mean_free_path_along_worst_axis_1e-16_ohm_m2": 344}, "structure": {"cell": {"a": 4.645, "c": 22.868}, "sites": [["Sc", "6c", 0, 0, 0.1153], ["Sc", "6c", 0, 0, 0.3681], ["Co", "6c", 0, 0, 0.2482], ["Ru", "3a", 0, 0, 0], ["Sn", "3b", 0, 0, 0.5]], "relaxed_in": "r²SCAN", "starting_structure": "a calculated one from the Alexandria database"}, "ground_state": {"method": "r²SCAN", "program": "dft", "energy_above_hull_meV_per_atom": 31, "magnetic_order": "antiferromagnetic"}, "notes_on_the_results": {"notes": ["The plasma frequency is 1.47 eV in the ab plane and 0.53 along c, with a root mean square of 1.24. On their own k-mesh, these sums have 0.22 states per eV and atom at the Fermi level.", "The resistivity times λ is 53.3 × 10⁻¹⁶ Ω m² in the ab plane and 344 along c, with a harmonic mean of 74.2.", "In this method it has few carriers, whose number rests on a slight overlap of the bands, so these figures are only rough."]}, "run_times": {"this_property": ["r²SCAN single point with band energies, 23 runs (16 atoms, 392 k-points, spin-polarised): from 25 s (bands at 30 k-points) to 4.0 min (bands at 320 k-points) on 16 vCPUs, summing to 30 min.", "BoltzTraP2, band interpolation and Boltzmann transport, 5 runs (16 atoms, 12 bands): from 4 s (30 irreducible k-points) to 16 s (1,456 irreducible k-points) on 4 vCPUs (Intel Xeon), summing to 42 s.", "BoltzTraP2, band interpolation and Boltzmann transport (16 atoms, 12 bands, 4,743 irreducible k-points): 90 s on 32 vCPUs (AMD EPYC).", "Together these used 8.8 vCPU-hours."]}}